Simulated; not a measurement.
{"formula": "AgIrF7", "space_group": "Pnma", "property": "effective masses", "method": {"name": "r²SCAN without spin–orbit coupling or phonons, as the bare bands' conductivity masses, averaged over each edge's carriers at 300 K", "program": "The DFT code and BoltzTraP2 26.3.1", "known_error": "We have no test on magnets or on bands as narrow as its holes', whose masses depend strongly on the functional, and whose real carriers often hop as small polarons."}, "notes": ["A carrier's mass is the harmonic mean over directions.", "The distance to the next band is the least at one k-point, among the states within 0.1 eV of the edge.", "Spin–orbit coupling on its heavy atoms can change the masses markedly.", "The moments are held in their order, which a real crystal may have lost at 300 K. Another order, even of nearly the same energy, can halve or double a heavy mass.", "Coordinates of k are in the reciprocal axes of the conventional cell.", "The remaining notes are on the crystal's structure and ground state.", "The magnetic orders were compared without spin–orbit coupling, which is strong on Ir, and can change which is lowest.", "r²SCAN can choose the wrong magnetic order, or give one to a crystal that really has none."], "caution": "Some of these results are doubtful; see the notes after them.", "values": {"electron_mass_mₑ": 0.84, "electron_masses_by_direction_mₑ": {"along a": 0.57, "along c": 0.68, "along b": 3.0}, "electron_density_of_states_mass_mₑ": 0.92, "effective_density_of_conduction_states_at_300_K_per_cm3": 2.2e+19, "conduction_bottom_at": "zone-boundary point k = (0.5, 0, 0)", "distance_to_the_next_conduction_band_of_its_spin_eV": 0.24, "hole_mass_mₑ": 4.3, "hole_masses_by_direction_mₑ": {"along c": 2.0, "along b": 6.9, "along a": 17}, "hole_density_of_states_mass_mₑ": 9.0, "effective_density_of_valence_states_at_300_K_per_cm3": 6.7e+20, "valence_top_at": "near k = (0.03, 0.22, 0)", "distance_to_the_next_valence_band_of_its_spin_eV": 0.0}, "structure": {"cell": {"a": 7.891, "b": 7.078, "c": 10.386}, "sites": [["Ag", "4c", 0.1495, 0.25, 0.245], ["Ir", "4c", 0.3057, 0.25, 0.5587], ["F", "4c", 0.0208, 0.25, 0.0154], ["F", "4c", 0.0946, 0.25, 0.6318], ["F", "4c", 0.401, 0.25, 0.2039], ["F", "8d", 0.1189, 0.5657, 0.1793], ["F", "8d", 0.2352, 0.0674, 0.4365]], "relaxed_in": "r²SCAN", "starting_structure": "a measured one from the Crystallography Open Database"}, "ground_state": {"method": "r²SCAN", "program": "dft", "energy_above_hull_meV_per_atom": 7, "magnetic_order": "antiferromagnetic"}, "notes_on_the_results": {"notes": ["The valence band comes within 0.02 eV of its top at the zone-boundary point k = (0.5, 0, 0) too.", "The gap of these bands, 0.20 eV, is well under HSE06's, 1.56, so their edges may be other states than the real ones, or have other shapes.", "The remaining notes are on the crystal's structure and ground state.", "The ground state's band edges weren't searched for again with spin–orbit coupling, so its gap with that may be too wide.", "Without a U, the gap in r²SCAN of a compound with moments on an open d shell can be several times too narrow."]}, "run_times": {"this_property": ["r²SCAN single point with band energies, 9 runs (36 atoms, 72 k-points, spin-polarised): from 49 s (bands at 1 k-point) to 6.0 min (bands at 160 k-points) on 16 vCPUs (AMD EPYC), summing to 29 min.", "BoltzTraP2, band interpolation and Boltzmann transport (36 atoms, 20 bands, 401 irreducible k-points): 11 s on 4 vCPUs (AMD EPYC).", "Together these used 7.6 vCPU-hours."]}}